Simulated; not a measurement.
{"formula": "Rb2SeI2Cl4", "space_group": "I4/m", "property": "point defect", "of": {"defect": "O on Cl's site"}, "method": {"name": "r²SCAN+rVV10 supercell at one k-point, searched from several starting structures in PBEsol, corrected for its size, and set against HSE06's band edges", "program": "VASP 6.6.1, with our DFT code for the band edges and the permittivity, and pydefect 0.10.1 for the correction", "known_error": "Twenty-four acceptors' levels were 0.26 eV from measured ones on average, and mostly too deep; formation energies were 0.5 eV off for Schottky and Frenkel pairs, nearly all in halides, and a like calculation of neutral oxygen vacancies was 0.8 eV off."}, "notes": ["Charges from +3 to −1 were calculated, in a supercell of 54 atoms whose images lie 12.6 Å apart. There, at one mean-value k-point, away from Γ, VASP relaxed 15 defect structures with PBEsol, and then, with r²SCAN+rVV10, the best at each charge that the defect held. A relaxation stops, often at its first step in the second functional, once it is predicted to gain under 4 meV more in the first or 8 meV in the second, and that gain is counted. One that runs out of steps may have up to 50 meV left. The size correction (after Kumagai and Oba) uses a static permittivity of 8.0 to 11.1 by axis.", "Only the nearest neighbours are listed, so longer bonds may be left out.", "The remaining notes are on the crystal's structure and ground state.", "The gap of a halide in r²SCAN+rVV10 is typically 25 to 35% too narrow, by our tests.", "With spin–orbit coupling a gap in r²SCAN+rVV10 is usually too narrow, so it needn't be nearer the real one than the gap without."], "caution": "Some of these results are doubtful; see the notes after them.", "structure": {"cell": {"a": 7.555, "c": 10.117}, "sites": [["Rb", "4d", 0, 0.5, 0.25], ["Se", "2a", 0, 0, 0], ["I", "4e", 0, 0, 0.2762], ["Cl", "8h", 0.2048, 0.2466, 0]], "relaxed_in": "r²SCAN+rVV10", "starting_structure": "a calculated one, made by putting other elements into a structure from the Materials Project or the Crystallography Open Database and relaxing it with the learned potential PET-OMat"}, "values": {"stable_charges": null, "transition_levels": null, "formation_energy_with_fermi_level_at_valence_band_top_eV": null, "formation_energy_with_fermi_level_in_mid_gap_eV": null}, "ground_state": {"method": "r²SCAN+rVV10", "program": "our DFT code", "energy_above_hull_meV_per_atom": 37, "magnetic_order": "none"}, "notes_on_the_results": {"notes": ["The band edges are HSE06's, by our DFT code, 2.0 eV apart. Aligned by the mean electrostatic potential, HSE06's valence-band top lies 0.18 eV below r²SCAN+rVV10's, and its conduction-band bottom 0.20 eV above r²SCAN+rVV10's, whose gap is 1.62 eV with the supercell's settings. These values leave out spin–orbit coupling, which narrows the ground state's gap by 0.18 eV. Unless it is said below, a deep level stays put while those edges move, so its depth changes by that edge's shift.", "The defect's levels aren't settled, since at a charge of +3, +2 and +1 the whole cell rearranged. Started from the same rearrangement, the perfect supercell gains nothing that matters in PBEsol, so the rearrangement is the defect's own, and reaches too far for this cell.", "The study goes on without counting those runs of the defect, so none of the numbers below is settled. That leaves no calculated state at a charge of +3 and +2, though one there may be stable. It may lie far lower, so any formation energy below may be far too high, and any charge beyond those that were calculated is a guess. As the Fermi level rises through the gap, the defect's charge goes from 0 to −1. (0/−1) lies 1.01 eV above the valence-band top and 0.99 eV below the conduction-band bottom: its hole traps itself on and around one Cl (one with 4 Rb neighbours). That comes from the closed shell's own orbital, counted from the band edge, which avoids the self-interaction that spreads such a carrier. This level moves with that edge, so HSE06's shift is no part of its depth.", "At a charge of −1, it has 1 Se at 1.65 Å, where Cl had 1 Se at 2.42 Å, and lies 0.3 Å off the site. At a charge of 0 the defect has the trapped hole. 39% of its orbital is on one Cl, with 45% in all on two I, up to 6.5 Å away. The Cl's 4 bonds to Rb, of 3.25 to 3.49 Å, lengthen by between 0.04 and 0.49 Å. The Cl moves 0.38 Å relative to those neighbours. Of the atoms that hold it, one Cl and one I close from 3.56 to 2.94 Å.", "Formation energy, not settled: 0.53 eV with the Fermi level in mid-gap (0.53 eV at the valence-band top and −0.47 eV at the conduction-band bottom), with chemical potentials, counted from the elements at 0 K, of −1.12 eV for O and −0.88 eV for Cl, in equilibrium with solid RbCl from the Materials Project, solid SeI₃ from OQMD, solid Rb₂SeCl₆ from the Materials Project and solid SeO₂ from the Materials Project. By these energies the crystal can't form from Cl₂ and I₂ at 1000 K and 1 bar (−1.20 eV for Cl and −1.06 eV for I), so, of the growths that its competing phases allow, the one that needs the least of those gases is taken, whether or not it is the best. Where the energy is below zero, the defect would form until it had moved the Fermi level. These energies put the crystal 37 meV per atom above its competing phases of other formulas, so it is taken as level with them, which narrows the chemical potentials' range or fixes them.", "At a charge of 0 the defect can capture an electron from the conduction-band bottom, which frees 0.99 eV. Its luminescence isn't settled, since its levels aren't, so these numbers are only for information. The atoms then move, by 9.1 amu^½ Å in mass-weighted distance, and give 0.77 eV to phonons, so the emission peaks at 0.23 eV. Of that relaxation, 0.16 eV is the correction for the cell's size, mostly for the ions' polarisation beyond it. The motion and its forces are only those within the cell. By the forces that set off that motion, the phonons' mean energy is 21 meV, and so the Huang–Rhys factor is 37. That makes the band 0.30 eV wide at half its height in the cold, and 0.48 eV at 300 K. The two states' parabolas cross 0.02 eV up, which is the classical barrier to capture without light. Any error in HSE06's gap passes into these energies.", "At a charge of +3, +2, +1 and 0 at least one starting structure didn't settle, or rearranged the whole cell, and is left out.", "These further numbers aren't settled. States at a charge of +3, +2 and +1 aren't counted, since the whole cell rearranged. If they are counted, then by r²SCAN+rVV10's own states, at +3, +2, +1, 0 and −1, without the trapped one, (+3/+1) lies 0.06 eV above the valence-band top, (+1/−1) lies 0.78 eV above the valence-band top and the uncounted state at a charge of +2 misses being stable by 1.07 eV."]}, "run_times": {"this_property": ["Our DFT code, r²SCAN single point, 2 runs (9 atoms): 6 s (3×3×3 k-mesh) and 9 s (5×5×5 k-mesh) on 4 vCPUs (Intel Xeon).", "Our DFT code, r²SCAN single point with band energies, 3 runs (9 atoms): from 11 s (3×3×3 k-mesh, bands at 46 k-points) to 15 s (4×4×4 k-mesh, bands at 4 k-points) on 4 vCPUs (Intel Xeon), summing to 37 s.", "Our DFT code, HSE06 single point with band energies (9 atoms, 3×3×3 k-mesh, bands at 4 k-points): 43 s on 16 vCPUs (Intel Xeon).", "Our DFT code, r²SCAN DFPT Γ-point phonons, permittivity and Born charges with their ground state (9 atoms, 4×4×4 k-mesh, 6×6×6 k-mesh for the density and further k-points of its own for the field's response): 74 s on 16 vCPUs (Intel Xeon).", "pydefect, finite-size charge corrections, 26 runs: 1 to 5 s each on 4 vCPUs, summing to 58 s.", "Its runs, timed or not, include those on the perfect crystal, and any on an element, but not those behind its hull of competing phases."]}}